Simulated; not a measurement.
{"formula": "Ge5AsTe4", "space_group": "I4/mmm", "property": "orbital make-up of the electronic states", "method": {"name": "r²SCAN+rVV10, with Löwdin's projections of the states", "program": "our DFT code", "known_error": "In our tests on 61 crystals, our DFT code and VASP agreed within 0.05 eV on a centre and 1 point on a share nine times in ten, but another choice of orbitals often changes a share by 10 to 60% of itself, and typically moves a centre by 0.1 eV, or by 0.3 for an early metal's d and 0.7 for a metal's p."}, "notes": ["Our DFT code projects the states on free atoms' orbitals, made orthogonal by Löwdin's method, and our own script averages over energy, so counts and shares are approximate.", "A shell's centre is the mean energy of the middle 80% of its filled states, over all its element's atoms, and its marks are the means around their 10% and 90% points. Its count includes its share of the bonds, so a formally empty shell has one too.", "Energies are from the Fermi level, and states are counted down to −17 eV. A shell may have gaps between its marks, so its centre is a mean and needn't be a level. Weight in a distant band can pull a mark far out, and the centre too.", "Densities of states are of both spins, and are converged to about 5%, except beside narrow peaks and in dips. Those at the Fermi level are averaged over about 0.1 eV, so beside a steep edge they take in its tail.", "The rest of the states lies in shells that aren't named, such as most elements' outer s, or in no orbital, as between the atoms.", "These states are calculated without spin–orbit coupling, which would split Te 5p."], "values": {"filled_shells": {"Ge 4s": {"electrons_per_atom": 1.8, "centre_eV": -7.52, "lower_mark_eV": -11.5, "upper_mark_eV": -1.5}, "Ge 4p": {"electrons_per_atom": 2.2, "centre_eV": null, "lower_mark_eV": null, "upper_mark_eV": -1.1}, "As 4s": {"electrons_per_atom": 1.7, "centre_eV": -10.45, "lower_mark_eV": -12.4, "upper_mark_eV": -5.5}, "As 4p": {"electrons_per_atom": 3.4, "centre_eV": -2.89, "lower_mark_eV": -8.0, "upper_mark_eV": -0.5}, "Te 5s": {"electrons_per_atom": 1.8, "centre_eV": -11.43, "lower_mark_eV": -13.0, "upper_mark_eV": -6.2}, "Te 5p": {"electrons_per_atom": 4.1, "centre_eV": -3.19, "lower_mark_eV": -7.5, "upper_mark_eV": -0.8}}, "states_at_the_fermi_level_per_eV_per_atom": 0.41, "mean_states_per_eV_per_atom_in_ranges_from_the_fermi_level": {"−1.5 to 0 eV": 0.5, "−0.3 to 0 eV": 0.42, "0 to 0.3 eV": 0.26, "0 to 1.5 eV": 0.28}, "shares_at_the_fermi_level_percent": {"Te 5p": 39, "Ge 4p": 19, "As 4p": 19, "Ge 4s": 18, "Te 5s": 2, "As 4s": 1, "the rest": 3}, "states_at_the_fermi_level_per_eV_per_atom_of_its_element": {"Ge 4s": 0.15, "Ge 4p": 0.16, "As 4s": 0.022, "As 4p": 0.76, "Te 5s": 0.02, "Te 5p": 0.39}}, "structure": {"cell": {"a": 4.096, "c": 29.523}, "sites": [["Ge", "2a", 0, 0, 0], ["Ge", "4e", 0, 0, 0.2038], ["Ge", "4e", 0, 0, 0.4121], ["As", "2b", 0, 0, 0.5], ["Te", "4e", 0, 0, 0.0991], ["Te", "4e", 0, 0, 0.3009]], "relaxed_in": "r²SCAN+rVV10", "starting_structure": "a calculated one from the Alexandria database"}, "ground_state": {"method": "r²SCAN+rVV10", "program": "our DFT code", "energy_above_hull_meV_per_atom": 113, "magnetic_order": "none"}, "notes_on_the_results": {"notes": ["Part of Ge 4p lies far down, among the s bands, which pull its lower mark down to −11.0 eV, and can pull its centre too, which comes out at −3.95 eV, so neither is given as a value.", "Within 1.5 eV of the Fermi level the density of states, per eV and atom and averaged over about 0.1 eV, is highest (0.64) at −1.45 eV. Within 1.5 eV of the Fermi level it is lowest (0.042) at +0.55 eV."]}, "run_times": {"this_property": ["Our DFT code, r²SCAN+rVV10 single point with density of states (10 atoms, 9×9×9 k-mesh, 16×16×16 k-mesh for the density of states): 41 s on 16 vCPUs (AMD EPYC)."]}}